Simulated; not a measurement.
{"formula": "CsSrDyCl6", "space_group": "P312", "property": "band gap", "method": {"name": "HSE06, without phonons or spin–orbit coupling", "program": "our DFT code"}, "notes": ["HSE06's band edges were sought on its k-mesh, at points where the ground state's bands lie at or near their edges, and where its own levels pointed to a narrower gap. So a place that symmetry doesn't fix is usually taken from those bands, and is only rough.", "Real 4f levels can lie within the gap, and absorb light below it.", "Coordinates of k are in the reciprocal axes of the conventional cell.", "The remaining notes are on the crystal's structure and ground state.", "Dy is calculated as trivalent, with its 4f electrons held in the core, so their moment and levels are left out. Its PAW file is pslibrary's, regenerated with an added f projector that was set by agreement with VASP."], "structure": {"cell": {"a": 7.33, "c": 7.059}, "sites": [["Cs", "1a", 0, 0, 0], ["Sr", "1d", "1/3", "2/3", 0.5], ["Dy", "1f", "2/3", "1/3", 0.5], ["Cl", "6l", 0.3932, 0.0243, 0.718]], "relaxed_in": "r²SCAN+rVV10", "starting_structure": "a calculated one from the Alexandria database"}, "values": {"band_gap_eV": 6.99, "gap_type": "indirect, but nearly direct", "valence_top_at": "near k = (0.33, 0.33, 0.12)", "conduction_bottom_at": "near k = (0.33, 0.33, 0.44)", "least_direct_gap_eV": 7.02, "least_direct_gap_at": "Γ"}, "ground_state": {"method": "r²SCAN+rVV10", "program": "our DFT code", "energy_above_hull_meV_per_atom": 64, "band_gap_eV": 6.09, "magnetic_order_without_4f_moments": "none"}, "notes_on_the_results": {"notes": ["At their nearest, the two edges' k-points lie 0.29 Å⁻¹ apart."], "on_the_method": {"known_error": "In our tests on 19 halides to which it gave over 6 eV, HSE06 was 2 eV narrower than the measured gap on average."}}, "run_times": {"this_property": ["Our DFT code, HSE06 single point with band energies (9 atoms, 3×3×3 k-mesh, bands at 5 k-points): 79 s on 16 vCPUs (Intel Xeon)."]}}